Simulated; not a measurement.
{"formula": "TbTaO4", "space_group": "C2/c", "property": "point defect", "of": {"defect": "Tb on Ta's site"}, "method": {"name": "HSE06 supercell at one k-point, with the atoms held where r²SCAN left them after a search in PBEsol, and corrected for its size, with the 4f electrons of Tb held in the core, as many as Tb³⁺ has", "program": "VASP 6.6.1, with our DFT code for the band gap and the permittivities, and pydefect 0.10.1 for the correction", "known_error": "This sort of defect wasn't checked systematically, but donors' levels deeper than 0.1 eV were 0.3 eV from measured ones on average, and anion vacancies' 0.5 eV; any level at which the 4f shell of Tb gains or loses an electron is missing, and so is any charge that needs one; it binds localised holes less deeply than our study in r²SCAN, by up to 2 eV in the widest gaps."}, "notes": ["Charges from 0 to −2 were calculated, in a supercell of 60 atoms whose images lie 9.9 Å apart. There, at one mean-value k-point, away from Γ, VASP relaxed ten defect structures with PBEsol, and then, with r²SCAN, the best at each charge that the defect held. A relaxation stops, often at its first step in the second functional, once it is predicted to gain under 4 meV more in the first or 8 meV in the second, and that gain is counted. One that runs out of steps may have up to 50 meV left. The size correction (after Kumagai and Oba) uses a static permittivity of 13 to 30 by axis.", "This Tb has no valence electron left to give once the defect's charge is −2, so at 0 the further holes are on the host's atoms. Only the nearest neighbours are listed, so longer bonds may be left out.", "In such a compound of Ta, HSE06's gap may be too wide as well as too narrow, and the levels' depths err with it.", "The remaining notes are on the crystal's structure and ground state.", "Tb is calculated as trivalent, with its 4f electrons held in the core, so their moment and levels are left out. Its PAW file is pslibrary's, regenerated with an added f projector that was set by agreement with VASP.", "Tb's filled 4f level can really lie above the anions' bands, and narrow the gap greatly.", "The gap in r²SCAN is usually too narrow, unless a real 4f level lies inside it.", "The ground state's values with spin–orbit coupling are our DFT code's without it, plus the changes that VASP finds in r²SCAN, since our DFT code can't add it with our PAW files that hold 4f electrons in the core."], "caution": "Some of these results are doubtful; see the notes after them.", "values": {"host_band_gap_eV": 5.71, "stable_charges": [0, -1, -2], "further_charges_may_be_stable": true, "transition_levels": [{"charges": "0/-1", "above_valence_band_eV": 0.75, "below_conduction_band_eV": 4.96}, {"charges": "-1/-2", "above_valence_band_eV": 1.3, "below_conduction_band_eV": 4.4}]}, "structure": {"cell": {"a": 7.01, "b": 10.995, "c": 5.07, "beta": 130.61}, "sites": [["Tb", "4e", 0, 0.1313, 0.25], ["Ta", "4e", 0, 0.6017, 0.25], ["O", "8f", 0.1564, 0.2905, 0.6602], ["O", "8f", 0.2421, 0.4686, 0.21]], "relaxed_in": "r²SCAN", "starting_structure": "a calculated one from the Materials Project"}, "ground_state": {"method": "r²SCAN", "program": "our DFT code", "energy_above_hull_meV_per_atom": 0, "magnetic_order_without_4f_moments": "none"}, "notes_on_the_results": {"notes": ["VASP then ran HSE06 on four of the defect's structures and on the perfect cell, with the atoms held. Those are the states that were stable in r²SCAN or might become so, and the hybrid hasn't tested any other charge. The valence-band top is the perfect cell's highest level, moved by r²SCAN's step from its k-point to the true top, and the gap of 5.7 eV is HSE06's by our DFT code. These values leave out spin–orbit coupling, which narrows the ground state's gap by 0.04 eV. The 4f electrons of Tb are held in the core, so any band edge, level or trapping that they would bring is left out.", "As the Fermi level rises through the gap, the defect's charge goes from 0 to −1, then −2. (0/−1) lies 0.75 eV above the valence-band top and 4.96 eV below the conduction-band bottom. (−1/−2) lies 1.30 eV above the valence-band top and 4.40 eV below the conduction-band bottom. No positive state was found to be stable in the gap.", "Counting from the valence-band top, the study from r²SCAN's energies, in the same gap, has (0/−1) unsettled at 0.21 eV; (−1/−2) at 1.57 eV. That study's energy at a charge of −1 isn't plain r²SCAN's, whose self-interaction tends to spread a carrier. The trapped hole's energy is taken from its orbital, as calculated in the same structure without that carrier.", "At a charge of −2, it has 6 O at 2.10 to 2.54 Å, where Ta had 6 O at 1.86 to 2.35 Å. At a charge of −1, with one unpaired electron and 73% of the atoms' spin on one O, it has 6 O at 2.09 to 2.54 Å, where Ta had 6 O at 1.86 to 2.35 Å. At a charge of 0, it has 6 O at 2.14 to 2.27 Å, where Ta had 6 O at 1.86 to 2.35 Å, and 2 O atoms have moved 1.0 Å off their sites, and two O have formed a bond of 1.51 Å.", "At a charge of 0, HSE06 leaves a force of 0.9 eV/Å, net of any in the perfect cell, on an atom, so that state might gain up to some tenths of an eV by relaxing. With self-interaction taken out, the study in r²SCAN traps a hole 1.57 eV from the valence-band top, at a charge of −1. Methods can differ by half an eV or more on such a carrier, even on one structure.", "A real Tb ion may take a hole itself, and turn tetravalent, so a state or level that has holes on other atoms may not be real. No run was made at a positive charge, since the search stops where PBEsol shows no level of the defect's own for more holes, so such a state isn't ruled out.", "Another form of this crystal is 4 meV per atom lower, so this one may be unstable to a distortion that this supercell can't hold."]}, "run_times": {"this_property": ["Our DFT code, r²SCAN single point (12 atoms, 75 k-points): 6 s on 4 vCPUs (AMD EPYC).", "Our DFT code, HSE06 single point with band energies (12 atoms, 45 k-points, bands at 5 k-points): 50 s on 16 vCPUs (AMD EPYC).", "Our DFT code, r²SCAN single point with band energies (12 atoms, 128 k-points, bands at 4 k-points): 6 s on 4 vCPUs (AMD EPYC).", "Our DFT code, r²SCAN DFPT Γ-point phonons, permittivity and Born charges with their ground state (12 atoms, 75 k-points, 144-point k-mesh for the field's response in a reduced basis, 672-point k-mesh for the sum of the electric susceptibility): 3.7 min on 16 vCPUs (AMD EPYC).", "pydefect, finite-size charge corrections, 18 runs: 2 s each on 4 vCPUs, summing to 36 s.", "Its runs, timed or not, include those on the perfect crystal, and the semilocal search for the defect's structures."]}}